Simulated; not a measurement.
{"formula": "Li6AsS5I", "space_group": "Cc", "property": "Seebeck coefficient against doping and temperature", "of": {"carriers": "holes"}, "method": {"name": "Boltzmann equation at a constant relaxation time, on HSE06's bands with spin–orbit coupling, as our own script fitted them to its levels and r²SCAN's", "program": "The DFT code and BoltzTraP2 26.3.1", "known_error": "In our only tests with gaps over 1 eV in r²SCAN, on three oxides and TiCoSb, whose gaps reach 2.2 eV, it fell short of all 14 measured coefficients, typically by a third. Our checks add no k-points between the lines that a note describes, so a value can occasionally be off by several times what they show, above all where many bands cross near an edge, as in a supercell."}, "notes": ["Each mass is that of one parabolic band with as many holes and the same conductivity or Seebeck coefficient.", "The values without an axis are for grains of all orientations side by side. In so low a symmetry the axes are the conductivity's principal ones, which are found anew at each doping and temperature.", "While one sign of carrier conducts, the coefficient depends on how the relaxation time changes with energy, and not on its length. The second set of values has scattering in proportion to the density of states, which in doped crystals missed measurements by more, nearly always falling short, and sometimes had the wrong sign.", "The highest power factor is sought among the dopings of 10¹⁷ to 10²¹ per cm³ that give the coefficient the carriers' own sign, and leave the Fermi level within 0.5 eV of the gap.", "Doping only moves the Fermi level in the static crystal's bands, which is crude at 10²¹ per cm³. Phonon drag and polarons are left out, and whether the crystal can be so doped or so heated isn't calculated.", "The remaining notes are on the crystal's structure and ground state.", "The gap in r²SCAN is typically 20 to 30% too narrow, by our tests.", "With spin–orbit coupling a gap in r²SCAN is usually too narrow, so it needn't be nearer the real one than the gap without."], "caution": "The crystal's structure or ground state is in some doubt; see the notes after the results.", "structure": {"cell": {"a": 12.545, "b": 7.163, "c": 12.637, "beta": 108.96}, "sites": [["Li", "4a", 0, 0.0018, 0], ["Li", "4a", 0.0149, 0.4807, 0.4997], ["Li", "4a", 0.0173, 0.333, 0.2], ["Li", "4a", 0.1866, 0.249, 0.9214], ["Li", "4a", 0.2069, 0.01, 0.6928], ["Li", "4a", 0.2886, 0.4183, 0.1873], ["As", "4a", 0.2501, 0.2443, 0.4528], ["S", "4a", 0.067, 0.2352, 0.3941], ["S", "4a", 0.1232, 0.2519, 0.0802], ["S", "4a", 0.3036, 0.4925, 0.3855], ["S", "4a", 0.3125, 0.0025, 0.8926], ["S", "4a", 0.314, 0.2533, 0.6343], ["I", "4a", 0.0063, 0.2505, 0.6951]], "relaxed_in": "r²SCAN", "starting_structure": "a calculated one from the Materials Cloud three-dimensional crystals database, as copied in the data set Massive Atomic Diversity"}, "values": {"net_doping_per_cm3": [1e+18, 1e+19, 1e+20, 1e+21], "seebeck_coefficient_microvolt_per_K": {"300 K": [576, 381, 202, null], "600 K": [681, 483, 289, 115], "900 K": [734, 536, 339, 152]}, "seebeck_coefficient_with_scattering_by_density_of_states_microvolt_per_K": {"300 K": [484, 290, null, null], "600 K": [602, 404, 214, null], "900 K": [664, 465, 270, 88]}, "seebeck_coefficient_by_axis_microvolt_per_K": {"best conducting": {"300 K": [null, null, null, null], "600 K": [null, null, null, null], "900 K": [null, null, null, null]}, "second": {"300 K": [null, null, null, null], "600 K": [null, null, null, null], "900 K": [null, null, null, null]}, "third": {"300 K": [null, null, null, null], "600 K": [null, null, null, null], "900 K": [null, null, null, null]}}, "conductivity_over_relaxation_time_1e18_per_ohm_m_s": {"300 K": [null, null, null, null], "600 K": [null, null, null, null], "900 K": [null, null, null, null]}, "conductivity_over_relaxation_time_by_axis_1e18_per_ohm_m_s": {"best conducting": {"300 K": [null, null, null, null], "600 K": [null, null, null, null], "900 K": [null, null, null, null]}, "second": {"300 K": [null, null, null, null], "600 K": [null, null, null, null], "900 K": [null, null, null, null]}, "third": {"300 K": [null, null, null, null], "600 K": [null, null, null, null], "900 K": [null, null, null, null]}}, "fermi_level_below_the_valence_band_top_eV": {"300 K": [-0.1, -0.04, 0.03, 0.15], "600 K": [-0.28, -0.16, -0.03, 0.13], "900 K": [-0.48, -0.3, -0.12, 0.08]}, "conductivity_mass_in_electron_masses": {"300 K": [null, null, null, null], "600 K": [null, null, null, null], "900 K": [null, null, null, null]}, "seebeck_mass_in_electron_masses": {"300 K": [1.9, 1.9, 2.1, null], "600 K": [2.1, 2.1, 2.2, 2.1], "900 K": [2.1, 2.1, 2.1, 2.1]}, "highest_power_factor_over_relaxation_time_1e10_W_per_m_K2_s": {"300 K": null, "600 K": null, "900 K": null}, "doping_at_that_power_factor_per_cm3": {"300 K": null, "600 K": null, "900 K": null}, "seebeck_coefficient_at_that_power_factor_microvolt_per_K": {"300 K": null, "600 K": null, "900 K": null}, "gap_of_these_bands_eV": 2.34}, "ground_state": {"method": "r²SCAN", "program": "dft", "energy_above_hull_meV_per_atom": 0, "magnetic_order": "none"}, "notes_on_the_results": {"notes": ["The bands are r²SCAN's, corrected by a fit to HSE06's own levels at 34 k-points. Near the edges the fit misses a point that is left out of it by about 3 meV, on average.", "The bands have a gap of 2.34 eV, against a gap of 1.65 eV in r²SCAN with spin–orbit coupling.", "Within 0.3 eV of their top, the valence bands have maxima at Γ (one valley), at Γ (one valley, 0.04 eV lower), at the zone-boundary point k = (0, 0, 0.5) (one valley, in one spin–orbit branch, 0.10 eV lower), at a point near k = (0.03, 0, −0.31) (2 valleys, 0.18 eV lower) and further off at other points. Here k is in the reciprocal axes of the conventional cell. Valleys with a barrier of under 15 meV between them count as one. Where the coupling parts the spins, a valley that is named for a point may lie beside it. Where two bands cross, the interpolation can make the crossing look like a valley.", "The sums count the calculated bands' states within 1.2 eV of the band edges, with BoltzTraP2's limit on the Fermi function's argument (fd._FD_XMAX) set to 60. For the second set, our script finds the mean squared velocity at each energy in bins of 0.005 meV, on up to eight randomly shifted k-meshes.", "BoltzTraP2 interpolated the bands from 982 k-points that symmetry leaves distinct, and misses further points near the edges by about 1 meV. The crystal's lattice planes lie up to 12.0 Å apart, so each k-point near a band edge was put on a line of 16 across the zone, at right angles to those planes. As a check, the sums were repeated with lines of half as many, and with a Fourier series that is smoother from one line to the next, each time with other random shifts. That changes the given tables of Seebeck coefficients and conductivities by 5% or less, with a coefficient's size taken as at least 86 μV/K and at most 500. Any that it changes by over 5%, or doesn't give, is null, as is an axis's coefficient wherever its conductivity is. So is any mass or power factor that rests on one, or itself changes by over 10%, or whose best doping isn't settled.", "The remaining notes are on the crystal's structure and ground state.", "The competing phase LiI in space group P6_3mc has its ions in tetrahedra, and isn't the usual form, which is rock salt."]}, "run_times": {"this_property": ["r²SCAN+SOC single point with band energies, 4 runs (26 atoms, 24 k-points): from 37 s (bands at 4 k-points) to 1.9 min (bands at 60 k-points) on 16 vCPUs (Intel Xeon), summing to 5.0 min.", "Gaussian-process model of a hybrid's correction to the bands, 3 runs: 1 to 2 s each on 4 vCPUs (Intel Xeon), summing to 4 s.", "HSE06+SOC single point with band energies, 3 runs (26 atoms, 9 k-points, light settings): from 4.1 min (bands at 9 k-points) to 6.2 min (bands at 12 k-points) on 32 vCPUs (Intel Xeon), summing to 16 min.", "r²SCAN+SOC single point with band energies, 9 runs (26 atoms, 24 k-points): from 2.0 min to 5.9 min (both of those: bands at 97 k-points) on 16 vCPUs (Intel Xeon), summing to 30 min.", "BoltzTraP2, band interpolation and Boltzmann transport, 3 runs (26 atoms, 36 bands): from 32 s (494 irreducible k-points) to 45 s (982 irreducible k-points) on 4 vCPUs (Intel Xeon), summing to 2.0 min.", "BoltzTraP2, band interpolation and search for valleys (26 atoms, 36 bands, 111 irreducible k-points): 3 s on 4 vCPUs (Intel Xeon).", "Together these used 18 vCPU-hours."]}}